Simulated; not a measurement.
{"material": "amorphous SiO₂/largely crystalline HfO₂ with an oxide layer of 75% Ce and 25% Eu", "family": "dipole layers between amorphous silica and largely crystalline hafnia", "design": {"dopant": "Eu", "codopant": "Ce", "share": 75}, "added_cations_1e14_per_cm2": {"Ce": 5.44, "Eu": 1.81}, "method": "Learned potentials made this structure. NEP89 quenched the two films, and PET-MAD relaxed them, and then, with every mass set to 25 u, melted the middle of the stack at 5000 K, held it at 3200 K for 4.5 ps, cooled it to 1400 K in 9 ps and then to 100 K, and relaxed it. r²SCAN in VASP at 420 eV (PAW, Γ point, dipole correction) then relaxed it for up to 12 steps, towards 0.12 eV/Å. Atoms tagged 0 stayed where the potentials put them, and those tagged 2 moved as one body. A threshold shift is the vacuum step of a blank, which is the same stack with a layer of HfO₂, less this stack's. The learned potential is poor for open 4f shells, so it melted Y in place of Eu, and only the DFT relaxation tells the two apart. There Eu is trivalent, with its 4f electrons held in the core, so their levels are left out of the gap. Our DFT code has no PAW file of Eu, Gd or Yb with 4f in the core, so VASP calculated these cells. The undoped ones are our DFT code's.", "check_against_measurements": "This method missed its check: for six elements, differences between mean shifts were 0.32 V off, where 0.25 was allowed and predicting no change gives 0.44. That supports a large change's direction, and not its size. The other quantities are unchecked. No measured shift was compared for Ce. No measured shift was compared for Eu.", "limits": "There is no silicon channel, gate metal or fixed charge, and the layer was put at the interface by hand. The potentials have no explicit long-range electrostatics. PET-MAD's energies favour large dipoles more than r²SCAN's do, so it probably exaggerates differences between layers. The slab's free faces can set its gap. The melt's height is fixed by an assumed volume for each oxide, which the added thickness mostly repeats.", "note": "This is one small glass. Its step scatters from glass to glass by 0.6 to 1.2 V, depending on the layer, so only the mean of many is a prediction. A state's shares are of its weight inside VASP's PAW spheres, and another division would give other shares.", "zero_of_the_shifts": "The blank only adds HfO₂ to HfO₂, which should shift nothing, yet its vacuum step lies 0.26 ± 0.05 V from that of the stack with no layer, for an unknown cause. So the zero of these shifts is unsure by about that much, and those from the blank were mostly more negative than the measured ones.", "threshold_shift_of_all_cells_V": {"mean": -0.483, "standard_error": 0.062, "cells": 123, "mean_from_the_stack_with_no_layer": -0.203}, "r2SCAN": {"vacuum_step_hafnia_less_silica_eV": -1.396, "slab_gap_eV": 0.982, "highest_filled_state_shares": {"Si": 0.0, "O": 0.94, "Hf": 0.06, "Ce": 0.0, "Eu": 0.0}, "lowest_empty_state_shares": {"Si": 0.0, "O": 0.01, "Hf": 0.0, "Ce": 0.99, "Eu": 0.0}, "threshold_shift_V": -0.625, "largest_force_left_eV_per_angstrom": 0.088, "dopants": {"Ce": {"effective_coordination_number": 5.05, "oxygen_bond_angstrom": 2.243, "share_of_its_oxygens_on_Si": 0.32, "share_of_its_oxygens_on_Hf": 0.64}, "Eu": {"effective_coordination_number": 5.34, "oxygen_bond_angstrom": 2.277, "share_of_its_oxygens_on_Si": 0.27, "share_of_its_oxygens_on_Hf": 0.64}}, "Si_O_Si_bridges": 42, "oxygens_on_one_Si": 12, "O_O_bonds": 0}, "structure_from_the_learned_potentials": {"cell_angstrom": [10.5, 10.5, 29.0], "elements": "Si O O Si O O Si O O O O O O O O O O O Si Si O Si O O O O Si Si O O Si O O Si Si O Si O Si Si O O O O Si Si O O O O O O O Si Si O O O Si Si Si O O Si O O O Si O O O Si O Hf Hf O Hf O O O Hf O O Hf O O O O O O Hf Hf Hf O O O O Hf O Hf Hf O O Hf Hf O O Hf O Hf Hf O Hf O Hf O Hf O O O O O Hf O O Hf O O O Hf O O O O O O O O O O O Hf O Hf O O Ce O O Ce O O O O O Ce Ce O O O Eu Eu O O Ce Ce O", "tags": "11011001011100100110111101100100010001010000011110010010001101101000101011122212211221222112121122221112122112222112111122112212112121122122111211111111111111111111111", "positions_angstrom": [[4.594, 10.068, 11.225], [3.282, 6.567, 9.677], [6.627, 9.704, 5.208], [9.347, 2.405, 11.679], [8.615, 6.287, 11.797], [6.718, 4.893, 7.402], [4.509, 2.993, 8.115], [5.878, 2.938, 8.976], [7.6, 8.615, 7.499], [4.126, 1.092, 11.811], [2.162, 6.518, 12.145], [9.093, 8.971, 9.702], [5.556, 5.339, 5.064], [1.045, 4.351, 5.725], [7.908, 1.758, 11.232], [8.348, 3.036, 8.065], [1.243, 9.675, 5.338], [7.55, 4.709, 9.962], [1.899, 6.341, 10.552], [0.204, 8.68, 6.115], [4.253, 9.058, 12.435], [7.203, 0.506, 11.912], [6.242, 0.987, 13.208], [10.184, 1.173, 12.398], [4.457, 6.346, 7.184], [9.17, 3.542, 12.778], [5.817, 4.828, 13.249], [7.862, 9.688, 6.284], [9.864, 2.401, 6.028], [1.268, 4.908, 10.134], [4.021, 10.445, 8.224], [7.293, 3.114, 5.616], [2.915, 6.08, 5.091], [0.981, 3.34, 9.7], [3.371, 5.82, 8.247], [4.822, 3.277, 6.535], [7.117, 3.914, 8.645], [9.304, 6.903, 8.547], [1.555, 5.878, 5.981], [7.306, 5.998, 10.897], [3.652, 4.265, 8.664], [3.831, 10.454, 5.104], [1.917, 5.953, 7.562], [3.85, 1.557, 8.314], [6.113, 4.17, 6.063], [4.874, 1.86, 13.1], [6.084, 5.711, 11.916], [0.966, 7.605, 10.063], [6.186, 10.248, 10.913], [1.891, 1.73, 5.957], [5.171, 9.845, 7.242], [1.994, 2.301, 10.351], [8.015, 0.734, 6.773], [0.844, 2.901, 6.461], [8.992, 6.967, 13.227], [9.223, 9.119, 5.606], [2.683, 10.059, 7.389], [0.941, 3.118, 8.075], [10.348, 8.096, 9.044], [8.056, 7.949, 8.895], [2.395, 0.167, 5.902], [6.009, 0.254, 16.041], [8.096, 9.946, 12.699], [8.362, 2.306, 6.594], [3.962, 9.854, 9.741], [4.749, 7.971, 5.185], [0.517, 7.113, 5.723], [4.431, 6.442, 5.57], [6.971, 7.25, 9.875], [0.293, 8.938, 7.722], [10.022, 2.97, 10.339], [5.069, 9.499, 5.643], [1.188, 7.847, 17.554], [6.006, 2.116, 19.742], [8.917, 4.233, 18.603], [3.667, 9.194, 22.116], [4.784, 7.445, 22.405], [6.149, 0.442, 23.878], [9.696, 2.499, 17.857], [3.665, 5.699, 22.117], [4.782, 0.444, 22.402], [1.758, 3.45, 13.108], [7.009, 0.733, 18.803], [7.448, 9.188, 23.506], [3.667, 2.196, 22.115], [10.363, 7.243, 20.182], [8.917, 5.691, 22.117], [6.193, 2.188, 21.919], [8.592, 0.438, 23.928], [0.456, 4.077, 15.688], [9.317, 7.934, 18.594], [2.199, 9.192, 23.51], [1.028, 5.604, 19.778], [3.343, 3.946, 23.929], [8.339, 9.686, 15.234], [4.812, 4.069, 20.211], [8.592, 3.937, 23.927], [4.782, 3.947, 22.403], [8.597, 7.44, 23.934], [7.444, 2.188, 23.504], [8.982, 3.784, 14.721], [5.262, 5.567, 17.89], [2.249, 6.465, 15.405], [2.196, 2.194, 23.505], [0.274, 6.497, 16.099], [0.9, 3.945, 23.879], [8.919, 9.188, 22.116], [0.957, 9.778, 16.669], [0.022, 5.51, 17.984], [10.036, 7.44, 22.408], [10.032, 3.94, 22.404], [0.948, 9.183, 21.926], [7.447, 5.689, 23.506], [9.867, 9.8, 17.934], [5.924, 9.35, 19.694], [3.348, 7.447, 23.936], [9.913, 10.014, 13.786], [5.245, 7.432, 20.197], [4.653, 5.468, 14.172], [4.932, 0.49, 20.371], [6.195, 9.186, 21.922], [6.155, 7.44, 23.879], [3.737, 4.183, 18.407], [1.847, 3.647, 18.935], [6.15, 3.943, 23.877], [2.196, 5.695, 23.509], [1.493, 9.977, 13.153], [0.943, 2.188, 21.921], [7.915, 6.119, 18.858], [1.082, 2.837, 17.261], [6.194, 5.69, 21.921], [5.227, 3.383, 12.717], [0.945, 5.688, 21.923], [10.082, 4.224, 20.256], [8.318, 2.106, 15.248], [3.343, 0.446, 23.928], [8.916, 2.187, 22.113], [4.526, 9.312, 18.195], [0.905, 7.439, 23.884], [0.901, 0.444, 23.878], [10.018, 8.159, 12.899], [6.209, 5.68, 19.769], [4.754, 2.379, 18.186], [10.033, 0.439, 22.404], [0.486, 8.464, 15.142], [7.259, 3.728, 19.587], [2.733, 4.396, 14.472], [9.7, 5.971, 14.343], [7.084, 4.67, 14.26], [7.006, 6.188, 16.149], [7.691, 8.696, 19.278], [7.569, 7.376, 13.981], [0.064, 0.573, 15.448], [3.006, 3.572, 16.577], [1.966, 1.02, 17.339], [3.578, 7.605, 17.332], [6.518, 9.256, 14.442], [8.951, 7.293, 16.7], [2.838, 6.031, 18.901], [5.611, 7.77, 15.985], [1.892, 1.506, 12.269], [8.351, 0.739, 16.886], [8.256, 4.556, 16.625], [3.871, 1.798, 14.353], [4.133, 0.78, 16.661], [2.28, 8.157, 13.589], [2.983, 9.348, 15.965]]}, "structure_after_r2SCAN": {"cell_angstrom": [10.5, 10.5, 29.0], "elements": "Si O O Si O O Si O O O O O O O O O O O Si Si O Si O O O O Si Si O O Si O O Si Si O Si O Si Si O O O O Si Si O O O O O O O Si Si O O O Si Si Si O O Si O O O Si O O O Si O Hf Hf O Hf O O O Hf O O Hf O O O O O O Hf Hf Hf O O O O Hf O Hf Hf O O Hf Hf O O Hf O Hf Hf O Hf O Hf O Hf O O O O O Hf O O Hf O O O Hf O O O O O O O O O O O Hf O Hf O O Ce O O Ce O O O O O Ce Ce O O O Eu Eu O O Ce Ce O", "tags": "11011001011100100110111101100100010001010000011110010010001101101000101011122212211221222112121122221112122112222112111122112212112121122122111211111111111111111111111", "positions_angstrom": [[4.649, 10.174, 11.139], [3.307, 6.6, 9.665], [6.627, 9.704, 5.208], [9.345, 2.524, 11.553], [8.594, 6.378, 11.688], [6.718, 4.893, 7.402], [4.509, 2.993, 8.115], [5.874, 2.946, 8.987], [7.6, 8.615, 7.499], [4.2, 1.223, 11.634], [2.243, 6.546, 12.148], [9.091, 8.994, 9.696], [5.556, 5.339, 5.064], [1.045, 4.351, 5.725], [7.951, 1.855, 11.008], [8.348, 3.036, 8.065], [1.243, 9.675, 5.338], [7.552, 4.725, 9.949], [1.93, 6.408, 10.545], [0.204, 8.68, 6.115], [4.377, 9.227, 12.423], [7.246, 0.63, 11.718], [6.318, 1.204, 13.01], [10.166, 1.302, 12.296], [4.457, 6.346, 7.184], [9.092, 3.678, 12.612], [5.815, 4.992, 13.178], [7.862, 9.688, 6.284], [9.864, 2.401, 6.028], [1.257, 5.012, 10.101], [4.021, 10.445, 8.224], [7.293, 3.114, 5.616], [2.915, 6.08, 5.091], [1.04, 3.441, 9.661], [3.371, 5.82, 8.247], [4.822, 3.277, 6.535], [7.117, 3.914, 8.645], [9.326, 6.909, 8.572], [1.555, 5.878, 5.981], [7.288, 6.051, 10.81], [3.652, 4.265, 8.664], [3.831, 10.454, 5.104], [1.917, 5.953, 7.562], [3.85, 1.557, 8.314], [6.113, 4.17, 6.063], [4.9, 1.987, 12.937], [6.04, 5.811, 11.809], [0.998, 7.681, 10.088], [6.222, 10.335, 10.763], [1.891, 1.73, 5.957], [5.171, 9.845, 7.242], [2.11, 2.489, 10.351], [8.015, 0.734, 6.773], [0.844, 2.901, 6.461], [8.978, 7.131, 13.064], [9.223, 9.119, 5.606], [2.683, 10.059, 7.389], [0.941, 3.118, 8.075], [10.358, 8.12, 9.057], [8.072, 7.965, 8.876], [2.395, 0.167, 5.902], [6.081, 0.516, 15.845], [8.112, 10.085, 12.546], [8.362, 2.306, 6.594], [3.94, 9.835, 9.73], [4.749, 7.971, 5.185], [0.517, 7.113, 5.723], [4.431, 6.442, 5.57], [6.932, 7.284, 9.794], [0.293, 8.938, 7.722], [10.086, 3.055, 10.257], [5.069, 9.499, 5.643], [1.397, 8.095, 17.295], [5.993, 2.494, 19.486], [8.932, 4.532, 18.353], [3.659, 9.596, 21.788], [4.776, 7.847, 22.077], [6.142, 0.844, 23.549], [9.754, 2.786, 17.693], [3.658, 6.101, 21.789], [4.774, 0.846, 22.074], [1.585, 3.596, 13.14], [7.06, 1.092, 18.687], [7.44, 9.59, 23.178], [3.659, 2.598, 21.787], [10.324, 7.631, 19.894], [8.91, 6.093, 21.789], [6.186, 2.59, 21.591], [8.584, 0.84, 23.6], [0.463, 4.421, 15.587], [9.24, 8.164, 18.27], [2.191, 9.594, 23.182], [1.016, 5.998, 19.504], [3.335, 4.348, 23.601], [8.428, 9.902, 15.043], [4.789, 4.415, 19.896], [8.584, 4.339, 23.599], [4.774, 4.349, 22.075], [8.589, 7.842, 23.606], [7.436, 2.589, 23.175], [9.038, 3.997, 14.541], [5.23, 5.853, 17.588], [2.301, 6.691, 15.208], [2.189, 2.596, 23.177], [0.287, 6.715, 15.867], [0.893, 4.347, 23.551], [8.911, 9.59, 21.788], [1.066, 10.015, 16.422], [-0.072, 5.975, 17.792], [10.028, 7.842, 22.08], [10.024, 4.341, 22.076], [0.94, 9.585, 21.598], [7.439, 6.091, 23.178], [9.98, 9.972, 17.648], [5.934, 9.747, 19.397], [3.34, 7.849, 23.608], [9.935, 10.145, 13.595], [5.266, 7.809, 19.839], [4.751, 5.729, 14.15], [4.896, 0.88, 20.048], [6.187, 9.588, 21.594], [6.147, 7.842, 23.551], [3.719, 4.46, 18.086], [1.816, 3.98, 18.583], [6.143, 4.345, 23.549], [2.188, 6.097, 23.181], [1.502, 10.013, 12.85], [0.936, 2.59, 21.593], [7.868, 6.442, 18.559], [1.107, 3.039, 16.998], [6.187, 6.092, 21.593], [5.093, 3.575, 12.717], [0.937, 6.09, 21.595], [10.117, 4.6, 19.968], [8.483, 2.308, 15.108], [3.335, 0.848, 23.599], [8.908, 2.589, 21.785], [4.519, 9.704, 17.931], [0.897, 7.841, 23.556], [0.893, 0.846, 23.55], [9.987, 8.315, 12.72], [6.167, 6.013, 19.468], [4.808, 2.719, 17.875], [10.025, 0.841, 22.076], [0.559, 8.652, 14.933], [7.261, 4.095, 19.318], [2.732, 4.707, 14.223], [9.728, 6.144, 14.156], [7.121, 4.801, 14.111], [6.993, 6.404, 15.926], [7.568, 9.063, 18.583], [7.565, 7.552, 13.831], [0.265, 0.781, 15.141], [3.018, 3.766, 16.273], [2.035, 1.233, 17.14], [3.622, 7.877, 17.154], [6.553, 9.492, 14.294], [8.975, 7.54, 16.373], [2.86, 6.299, 18.654], [5.618, 8.044, 15.795], [1.925, 1.64, 12.27], [8.378, 0.931, 16.782], [8.271, 4.791, 16.408], [3.857, 1.789, 14.145], [4.17, 1.052, 16.452], [2.411, 8.347, 13.49], [3.063, 9.596, 15.666]]}, "run_times": ["melt and quench of 2 cells with the learned potential PET-MAD, 64 runs (167 atoms): 2,068 to 5,262 s each on 4 vCPUs (AMD EPYC, Intel Xeon).", "r²SCAN relaxation in VASP, 128 runs (167 atoms): 1,281 to 13,931 s each on 16 vCPUs (AMD EPYC, Intel Xeon).", "HSE06 single point in VASP, 4 runs (167 atoms): 1,666 to 3,541 s each on 16 vCPUs (AMD EPYC, Intel Xeon)."]}